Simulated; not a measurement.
{"material": "amorphous SiO₂/largely crystalline HfO₂ with an oxide layer of 50% Mo and 50% Tm", "family": "dipole layers between amorphous silica and largely crystalline hafnia", "design": {"dopant": "Mo", "codopant": "Tm", "share": 50}, "added_cations_1e14_per_cm2": {"Mo": 3.63, "Tm": 3.63}, "method": "Learned potentials made this structure. NEP89 quenched the two films, and PET-MAD relaxed them, and then, with every mass set to 25 u, melted the middle of the stack at 5000 K, held it at 3200 K for 4.5 ps, cooled it to 1400 K in 9 ps and then to 100 K, and relaxed it. r²SCAN in our DFT code at 500 eV (PAW, Γ point, dipole correction) then relaxed it for up to 12 steps, towards 0.12 eV/Å. Atoms tagged 0 stayed where the potentials put them, and those tagged 2 moved as one body. The undoped stacks' and crystalline oxides' values were calculated beforehand in our DFT code, with the same PAW files. A threshold shift is the vacuum step of a blank, which is the same stack with a layer of HfO₂, less this stack's. The learned potential is poor for open 4f shells, so it melted Lu in place of Tm, and only the DFT relaxation tells the two apart. There Tm is trivalent, with its 4f electrons held in the core, so their levels are left out of the gap.", "check_against_measurements": "This method missed its check: for six elements, differences between mean shifts were 0.32 V off, where 0.25 was allowed and predicting no change gives 0.44. That supports a large change's direction, and not its size. The other quantities are unchecked. No measured shift was compared for Mo. No measured shift was compared for Tm.", "limits": "There is no silicon channel, gate metal or fixed charge, and the layer was put at the interface by hand. The potentials have no explicit long-range electrostatics. PET-MAD's energies favour large dipoles more than r²SCAN's do, so it probably exaggerates differences between layers. The slab's free faces can set its gap. The melt's height is fixed by an assumed volume for each oxide, which the added thickness mostly repeats.", "note": "This is one small glass. Its step scatters from glass to glass by 0.6 to 1.2 V, depending on the layer, so only the mean of many is a prediction. A state's shares are as our DFT code divides it among the atoms, and another division would give other shares.", "caution": "Some of these results are doubtful; see the notes after them.", "zero_of_the_shifts": "The blank only adds HfO₂ to HfO₂, which should shift nothing, yet its vacuum step lies 0.26 ± 0.05 V from that of the stack with no layer, for an unknown cause. So the zero of these shifts is unsure by about that much, and those from the blank were mostly more negative than the measured ones. This layer's mean shift is negative from the blank and positive from the stack with no layer, so the calculation doesn't show which way it moves a threshold.", "threshold_shift_of_all_cells_V": {"mean": -0.023, "standard_error": 0.073, "cells": 126, "mean_from_the_stack_with_no_layer": 0.239}, "r2SCAN": {"vacuum_step_hafnia_less_silica_eV": -1.029, "slab_gap_eV": 2.35, "highest_filled_state_shares": {"Si": 0.0, "O": 0.95, "Hf": 0.05, "Mo": 0.0, "Tm": 0.0}, "lowest_empty_state_shares": {"Si": 0.0, "O": 0.37, "Hf": 0.03, "Mo": 0.59, "Tm": 0.0}, "threshold_shift_V": -0.766, "largest_force_left_eV_per_angstrom": 0.103, "dopants": {"Mo": {"effective_coordination_number": 3.87, "oxygen_bond_angstrom": 1.778, "share_of_its_oxygens_on_Si": 0.06, "share_of_its_oxygens_on_Hf": 0.44}, "Tm": {"effective_coordination_number": 5.23, "oxygen_bond_angstrom": 2.213, "share_of_its_oxygens_on_Si": 0.33, "share_of_its_oxygens_on_Hf": 0.28}}, "Si_O_Si_bridges": 44, "oxygens_on_one_Si": 7, "O_O_bonds": 0}, "structure_from_the_learned_potentials": {"cell_angstrom": [10.5, 10.5, 30.0], "elements": "Si O O Si O O Si O O O O O O O O O O O Si Si O Si O O O O Si Si O O Si O O Si Si O Si O Si Si O O O O Si Si O O O O O O O Si Si O O O Si Si Si O O Si O O O Si O O O Si O O O O Hf O O O O Hf O O O O Hf O O O O O O Hf O Hf O O Hf O O O O Hf Hf Hf Hf Hf O Hf Hf Hf Hf O Hf Hf Hf O Hf O O O O Hf O Hf O O O O O O O O O O Hf O O Hf O Hf O O O Mo O Mo Tm O Tm O O Mo O Mo O Tm O O Tm O O O O O O O O O", "tags": "00100110100011011001000010011011101100100111100001101101110010010111010111121121111211222212122221221222112121112122112211122111221212221122211211111111111111111111111111", "positions_angstrom": [[9.808, 4.388, 6.067], [6.827, 3.411, 7.861], [1.452, 8.739, 13.374], [0.954, 9.727, 6.514], [6.502, 7.398, 5.518], [5.263, 5.772, 9.289], [2.953, 4.466, 9.189], [2.878, 5.903, 8.423], [8.393, 7.644, 9.857], [0.759, 0.532, 5.528], [5.803, 4.938, 6.07], [9.678, 7.114, 7.522], [5.131, 5.866, 11.95], [4.477, 1.856, 11.239], [9.866, 4.404, 7.682], [3.955, 7.854, 10.113], [9.715, 1.341, 11.978], [4.779, 7.23, 7.355], [6.358, 0.833, 6.502], [8.501, 0.584, 11.183], [8.28, 4.0, 5.672], [10.03, 7.358, 5.959], [0.396, 3.266, 5.574], [7.738, 0.859, 7.401], [6.464, 5.474, 14.217], [0.888, 8.255, 5.833], [6.811, 3.658, 6.264], [7.89, 8.057, 11.35], [3.119, 10.16, 11.612], [4.859, 0.7, 7.218], [0.125, 4.104, 9.053], [3.873, 7.94, 12.703], [5.872, 3.367, 12.82], [3.263, 0.778, 7.653], [5.776, 4.23, 8.983], [2.67, 4.724, 10.791], [3.914, 7.117, 8.698], [10.159, 9.804, 7.536], [5.955, 2.503, 11.466], [6.037, 6.415, 6.713], [4.265, 3.652, 8.68], [0.579, 3.737, 12.204], [6.361, 3.553, 10.32], [1.643, 3.685, 8.669], [4.87, 7.368, 11.468], [0.844, 1.93, 6.379], [7.196, 6.24, 7.872], [6.655, 10.052, 5.521], [10.175, 5.834, 5.392], [1.722, 1.732, 11.125], [0.234, 5.358, 10.112], [2.39, 1.992, 6.942], [8.464, 9.56, 11.768], [3.149, 1.065, 10.811], [7.415, 8.677, 5.915], [6.258, 8.172, 11.344], [10.044, 2.894, 9.969], [3.212, 0.766, 9.243], [9.21, 0.554, 8.048], [8.287, 7.394, 8.29], [0.266, 2.398, 11.346], [6.299, 2.237, 5.658], [8.869, 8.301, 5.271], [2.898, 9.27, 12.899], [10.222, 1.77, 7.579], [3.91, 4.797, 13.979], [7.087, 1.324, 11.464], [5.35, 4.858, 13.257], [7.6, 8.695, 7.558], [8.927, 0.417, 9.626], [2.43, 9.941, 7.182], [1.172, 5.078, 11.446], [4.557, 3.367, 19.194], [2.719, 10.077, 17.161], [6.186, 5.567, 20.954], [6.276, 9.085, 24.718], [6.44, 4.228, 19.398], [2.794, 5.558, 20.95], [2.778, 9.088, 24.72], [8.07, 3.09, 19.025], [2.749, 8.128, 20.812], [9.766, 9.546, 19.335], [4.181, 6.654, 15.978], [4.523, 6.682, 22.715], [9.793, 8.07, 20.739], [8.171, 9.169, 14.882], [4.521, 2.684, 24.292], [9.774, 6.646, 24.676], [1.025, 9.407, 22.906], [2.775, 3.833, 24.729], [2.742, 2.802, 20.843], [6.272, 1.391, 24.662], [6.284, 0.318, 21.04], [2.775, 0.022, 23.186], [1.017, 1.436, 22.706], [6.277, 0.022, 23.189], [4.521, 1.432, 22.706], [1.286, 5.3, 15.444], [9.776, 0.026, 23.192], [9.776, 9.09, 24.724], [9.836, 5.544, 21.031], [4.526, 9.405, 22.9], [8.025, 1.435, 22.71], [4.526, 7.938, 24.296], [0.992, 1.661, 20.598], [8.074, 1.662, 20.602], [1.022, 2.684, 24.296], [2.672, 4.21, 19.396], [6.27, 3.833, 24.719], [1.046, 6.972, 20.571], [7.986, 6.99, 20.582], [9.756, 4.272, 19.404], [8.028, 7.938, 24.297], [6.241, 8.125, 20.884], [6.273, 5.273, 23.195], [2.773, 5.274, 23.202], [4.516, 7.087, 20.607], [9.778, 2.817, 20.862], [1.025, 7.94, 24.301], [9.773, 1.394, 24.667], [3.097, 4.342, 17.178], [2.769, 0.302, 21.026], [1.089, 8.254, 18.87], [9.775, 5.276, 23.203], [8.028, 6.684, 22.714], [2.803, 9.647, 19.322], [9.781, 0.281, 21.075], [8.11, 0.319, 19.134], [8.025, 4.158, 22.909], [8.029, 9.407, 22.904], [4.466, 5.91, 18.816], [2.775, 6.645, 24.672], [9.601, 8.828, 17.284], [2.771, 1.391, 24.657], [1.024, 4.16, 22.914], [6.278, 6.643, 24.667], [6.246, 9.623, 19.364], [0.959, 0.279, 19.135], [4.52, 4.156, 22.904], [8.023, 2.687, 24.296], [9.772, 3.835, 24.728], [4.549, 1.77, 20.612], [6.351, 2.822, 20.854], [1.021, 6.687, 22.718], [9.778, 4.651, 17.231], [4.507, 5.372, 17.073], [7.042, 7.141, 16.63], [2.058, 9.636, 15.606], [2.62, 6.379, 14.112], [4.526, 8.471, 19.057], [9.793, 8.123, 13.763], [0.54, 10.345, 15.38], [6.138, 4.562, 17.079], [7.872, 8.69, 16.552], [1.0, 3.128, 19.06], [0.149, 3.931, 15.755], [6.657, 9.788, 17.186], [7.859, 5.369, 15.637], [8.567, 7.138, 12.451], [9.468, 6.846, 15.429], [0.344, 6.905, 17.144], [1.78, 7.851, 15.839], [0.913, 2.445, 15.96], [7.898, 8.342, 19.05], [8.058, 5.602, 19.131], [1.001, 5.672, 18.963], [1.238, 6.224, 12.539], [3.365, 10.037, 14.303], [9.261, 3.841, 14.688], [4.526, 0.462, 19.118]]}, "structure_after_r2SCAN": {"cell_angstrom": [10.5, 10.5, 30.0], "elements": "Si O O Si O O Si O O O O O O O O O O O Si Si O Si O O O O Si Si O O Si O O Si Si O Si O Si Si O O O O Si Si O O O O O O O Si Si O O O Si Si Si O O Si O O O Si O O O Si O O O O Hf O O O O Hf O O O O Hf O O O O O O Hf O Hf O O Hf O O O O Hf Hf Hf Hf Hf O Hf Hf Hf Hf O Hf Hf Hf O Hf O O O O Hf O Hf O O O O O O O O O O Hf O O Hf O Hf O O O Mo O Mo Tm O Tm O O Mo O Mo O Tm O O Tm O O O O O O O O O", "tags": "00100110100011011001000010011011101100100111100001101101110010010111010111121121111211222212122221221222112121112122112211122111221212221122211211111111111111111111111111", "positions_angstrom": [[9.808, 4.388, 6.067], [6.827, 3.411, 7.861], [1.554, 8.79, 13.271], [0.954, 9.727, 6.514], [6.502, 7.398, 5.518], [5.278, 5.774, 9.316], [2.939, 4.437, 9.139], [2.878, 5.903, 8.423], [8.44, 7.662, 9.846], [0.759, 0.532, 5.528], [5.803, 4.938, 6.07], [9.678, 7.114, 7.522], [4.811, 5.866, 12.141], [4.434, 1.915, 11.259], [9.866, 4.404, 7.682], [3.984, 7.837, 10.124], [9.67, 1.395, 11.979], [4.779, 7.23, 7.355], [6.358, 0.833, 6.502], [8.453, 0.645, 11.177], [8.28, 4.0, 5.672], [10.03, 7.358, 5.959], [0.396, 3.266, 5.574], [7.738, 0.859, 7.401], [6.781, 5.602, 13.921], [0.888, 8.255, 5.833], [6.811, 3.658, 6.264], [7.972, 8.049, 11.355], [3.115, 10.181, 11.458], [4.859, 0.7, 7.218], [0.14, 4.134, 9.047], [4.017, 8.13, 12.706], [5.753, 3.408, 12.875], [3.263, 0.778, 7.653], [5.77, 4.225, 8.993], [2.712, 4.567, 10.741], [3.914, 7.117, 8.698], [10.159, 9.804, 7.536], [5.904, 2.561, 11.509], [6.037, 6.415, 6.713], [4.265, 3.652, 8.68], [0.594, 3.789, 12.208], [6.343, 3.59, 10.356], [1.628, 3.689, 8.591], [4.869, 7.351, 11.495], [0.844, 1.93, 6.379], [7.196, 6.24, 7.872], [6.655, 10.052, 5.521], [10.175, 5.834, 5.392], [1.674, 1.749, 11.134], [0.321, 5.383, 10.1], [2.39, 1.992, 6.942], [8.389, 9.616, 11.74], [3.115, 1.14, 10.786], [7.415, 8.677, 5.915], [6.34, 7.962, 11.372], [10.036, 2.948, 9.976], [3.2, 0.867, 9.224], [9.21, 0.554, 8.048], [8.287, 7.394, 8.29], [0.236, 2.452, 11.36], [6.299, 2.237, 5.658], [8.869, 8.301, 5.271], [2.968, 9.39, 12.807], [10.222, 1.77, 7.579], [4.288, 4.996, 14.534], [7.044, 1.386, 11.491], [5.457, 4.933, 13.383], [7.6, 8.695, 7.558], [8.904, 0.464, 9.628], [2.43, 9.941, 7.182], [1.282, 5.07, 11.418], [4.543, 3.655, 18.943], [2.635, 10.395, 16.951], [6.247, 5.886, 20.748], [6.297, 9.426, 24.486], [6.42, 4.571, 19.135], [2.862, 5.886, 20.67], [2.799, 9.429, 24.488], [8.079, 3.407, 18.796], [2.779, 8.441, 20.61], [9.78, 9.872, 19.11], [4.355, 7.18, 15.863], [4.544, 7.024, 22.484], [9.801, 8.391, 20.49], [8.125, 9.428, 14.788], [4.542, 3.026, 24.06], [9.795, 6.987, 24.445], [1.046, 9.748, 22.675], [2.796, 4.174, 24.497], [2.745, 3.126, 20.62], [6.293, 1.733, 24.431], [6.299, 0.657, 20.807], [2.796, 0.363, 22.954], [1.038, 1.778, 22.475], [6.298, 0.364, 22.958], [4.542, 1.773, 22.474], [1.333, 5.462, 15.175], [9.797, 0.368, 22.961], [9.797, 9.431, 24.492], [9.836, 5.873, 20.818], [4.547, 9.746, 22.669], [8.046, 1.777, 22.478], [4.547, 8.28, 24.064], [1.002, 1.977, 20.37], [8.067, 1.99, 20.361], [1.043, 3.026, 24.065], [2.674, 4.511, 19.152], [6.29, 4.174, 24.487], [1.072, 7.299, 20.361], [8.0, 7.291, 20.346], [9.759, 4.571, 19.207], [8.048, 8.28, 24.065], [6.254, 8.447, 20.656], [6.294, 5.614, 22.964], [2.794, 5.615, 22.97], [4.557, 7.371, 20.345], [9.787, 3.136, 20.65], [1.046, 8.282, 24.07], [9.794, 1.735, 24.435], [3.086, 4.94, 17.054], [2.772, 0.628, 20.802], [1.131, 8.55, 18.66], [9.796, 5.617, 22.971], [8.049, 7.026, 22.482], [2.811, 9.942, 19.124], [9.788, 0.61, 20.844], [8.114, 0.618, 18.906], [8.046, 4.5, 22.678], [8.05, 9.749, 22.672], [4.865, 6.201, 18.53], [2.796, 6.987, 24.441], [9.62, 9.089, 17.103], [2.792, 1.732, 24.426], [1.045, 4.501, 22.683], [6.299, 6.984, 24.435], [6.231, 9.927, 19.149], [0.963, 0.581, 18.92], [4.541, 4.497, 22.672], [8.044, 3.028, 24.064], [9.793, 4.177, 24.497], [4.556, 2.099, 20.374], [6.347, 3.162, 20.6], [1.042, 7.028, 22.487], [9.862, 4.888, 17.029], [4.647, 5.72, 16.735], [7.068, 7.349, 16.435], [2.049, 9.837, 15.419], [2.815, 6.553, 14.072], [4.512, 8.756, 18.822], [9.825, 8.485, 13.743], [0.475, 10.413, 15.077], [6.227, 4.772, 16.787], [7.846, 8.926, 16.456], [1.008, 3.419, 18.826], [0.252, 4.091, 15.591], [6.583, 10.019, 17.002], [8.014, 5.58, 15.527], [8.794, 7.254, 12.438], [9.548, 7.117, 15.313], [0.407, 7.165, 16.989], [1.904, 8.046, 15.717], [1.037, 2.602, 15.752], [7.88, 8.63, 18.791], [8.099, 5.917, 18.88], [0.992, 5.966, 18.793], [1.59, 6.229, 12.429], [3.364, 10.281, 14.145], [9.351, 3.99, 14.551], [4.525, 0.756, 18.904]]}, "notes_on_the_results": {"known_limit": "Where our DFT code holds a lanthanide's 4f shell in the core, it uses pslibrary's PAW files with an added f projector. That projector was set by agreement with VASP, so a repeat in VASP isn't wholly independent. "}, "run_times": ["melt and quench of 2 cells with the learned potential PET-MAD, 64 runs (170 atoms): 2,460 to 6,256 s each on 4 vCPUs (AMD EPYC, Intel Xeon).", "r²SCAN relaxation in our DFT code, 127 runs (170 atoms): 142 to 1,276 s each on 16 vCPUs (AMD EPYC, Intel Xeon).", "HSE06 single point in our DFT code, 4 runs (170 atoms): 620 to 1,234 s each on 16 vCPUs (AMD EPYC, Intel Xeon)."]}